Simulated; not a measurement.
{"formula": "MgPt5As", "space_group": "P4/mmm", "property": "electric field gradients and quadrupole couplings", "method": {"name": "r²SCAN", "program": "dft", "known_error": "In our tests on 74 crystals, 83 quadrupole couplings of various elements lay typically 10% from the measured ones, and within 25% four times in five, though small ones can be far off."}, "notes": ["The gradients are for atoms at rest. Vzz is the tensor's principal value of largest size. A coupling is the size of eQVzz/h, for the isotope's tabulated quadrupole moment Q (Stone, IAEA, INDC(NDS)-0833, 2021). A site's number counts its element's sites in the structure's order.", "Spin–orbit coupling is left out, which can move the gradients at and beside Pt. In our tests it moved some heavy elements' by next to nothing, and Bi's in Bi₂Se₃ by over half."], "caution": "Some of these results are doubtful; see the notes after them.", "values": {"sites": {"Mg": {"Vzz_1e21_V_per_m2": -0.06, "asymmetry": 0.0, "isotope": "25Mg", "quadrupole_coupling_size_MHz": 0.266, "highest_NQR_line_MHz": 0.08}, "Pt1": {"Vzz_1e21_V_per_m2": null}, "Pt2": {"Vzz_1e21_V_per_m2": null}, "As": {"Vzz_1e21_V_per_m2": 4.11, "asymmetry": 0.0, "Vzz_axis": "along c", "isotope": "75As", "quadrupole_coupling_size_MHz": 30.9, "highest_NQR_line_MHz": 15.5}}}, "structure": {"cell": {"a": 3.948, "c": 7.126}, "sites": [["Mg", "1a", 0, 0, 0], ["Pt", "1c", 0.5, 0.5, 0], ["Pt", "4i", 0, 0.5, 0.2793], ["As", "1d", 0.5, 0.5, 0.5]], "relaxed_in": "r²SCAN", "starting_structure": "a calculated one from the Materials Project"}, "ground_state": {"method": "r²SCAN", "program": "dft", "energy_above_hull_meV_per_atom": 0, "magnetic_order": "none"}, "notes_on_the_results": {"notes": ["In 10²¹ V/m², Vzz comes out as −8.07 (asymmetry 0.00) at Pt1 and +4.7 (asymmetry 0.03) at Pt2. That isn't given as a value, since it's what is left of large parts that cancel, on which our codes have disagreed.", "By Löwdin's projections, As's p orbital along the axis of Vzz holds 1.15 electrons, and the two across it 1.21 each on average. These counts move charge from anions to cations, so they compare only between sites with like neighbours, and to about 0.03 electron. So small an imbalance says little about the gradient.", "At Mg, a coarser mesh of k-points may change the gradient by up to a quarter, or by 0.04 × 10²¹ V/m² where it is small."]}, "run_times": {"this_property": ["r²SCAN single point with electric field gradients (7 atoms, 3,584 k-points): 9 s on 16 vCPUs (AMD EPYC).", "r²SCAN single point with electric field gradients (7 atoms, 1,690 k-points): 11 s on 4 vCPUs (AMD EPYC).", "r²SCAN single point (7 atoms, 810 k-points): 16 s on 4 vCPUs (AMD EPYC).", "Together these used 4.2 vCPU-minutes."]}}